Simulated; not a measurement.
{"formula": "C15H18N4O3", "space_group": "P2_1", "property": "electric field gradients and quadrupole couplings", "method": {"name": "r²SCAN+rVV10", "program": "dft", "known_error": "In our tests on 74 crystals, 83 quadrupole couplings of various elements lay typically 10% from the measured ones, and within 25% four times in five, though small ones can be far off."}, "notes": ["The gradients are for atoms at rest. Vzz is the tensor's principal value of largest size. A coupling is the size of eQVzz/h, for the isotope's tabulated quadrupole moment Q (Stone, IAEA, INDC(NDS)-0833, 2021). A site's number counts its element's sites in the structure's order.", "Our tests had no ²H, and no ¹⁴N in a molecule. Where water or a CH₃, NH₃ or NH₄ group turns, a measured coupling is an average, and can be far smaller.", "The remaining notes are on the crystal's structure and ground state.", "In a crystal of molecules, the gap in r²SCAN+rVV10 was typically 35 to 45% narrower than by G₀W₀ in our tests."], "caution": "Some of these results are doubtful; see the notes after them.", "structure": {"cell": {"a": 7.496, "b": 9.212, "c": 10.155, "beta": 95.72}, "sites": [["C", "2a", 0.0058, 0, 0.0659], ["C", "2a", 0.049, 0.0584, 0.1914], ["C", "2a", 0.0607, 0.6642, 0.7595], ["C", "2a", 0.1426, 0.5504, 0.0137], ["C", "2a", 0.1815, 0.4999, 0.1542], ["C", "2a", 0.2115, 0.7121, 0.8396], ["C", "2a", 0.2396, 0.6296, 0.2405], ["C", "2a", 0.2522, 0.6583, 0.9685], ["C", "2a", 0.272, 0.083, 0.3747], ["C", "2a", 0.2511, 0.1897, 0.8872], ["C", "2a", 0.3024, 0.8642, 0.6671], ["C", "2a", 0.3005, 0.2915, 0.778], ["C", "2a", 0.4129, 0.7166, 0.0528], ["C", "2a", 0.4118, 0.1509, 0.9862], ["C", "2a", 0.4664, 0.238, 0.7164], ["H", "2a", 0.0287, 0.7092, 0.6618], ["H", "2a", 0.0634, 0.4488, 0.1887], ["H", "2a", 0.0935, 0.9189, 0.0293], ["H", "2a", 0.133, 0.7111, 0.2366], ["H", "2a", 0.1435, 0.2392, 0.9361], ["H", "2a", 0.1812, 0.0791, 0.4524], ["H", "2a", 0.1751, 0.9218, 0.6465], ["H", "2a", 0.1962, 0.0915, 0.8386], ["H", "2a", 0.2724, 0.5992, 0.3433], ["H", "2a", 0.2888, 0.4182, 0.1628], ["H", "2a", 0.2992, 0.1964, 0.3518], ["H", "2a", 0.3099, 0.7743, 0.5975], ["H", "2a", 0.327, 0.4014, 0.8179], ["H", "2a", 0.3965, 0.0283, 0.409], ["H", "2a", 0.4126, 0.9389, 0.6566], ["H", "2a", 0.3926, 0.1868, 0.0861], ["H", "2a", 0.4176, 0.8342, 0.037], ["H", "2a", 0.4289, 0.0333, 0.9897], ["O", "2a", 0.2006, 0.0065, 0.259], ["O", "2a", 0.326, 0.8146, 0.8009], ["O", "2a", 0.4725, 0.2357, 0.5959], ["N", "2a", 0.1286, 0.4423, 0.4893], ["N", "2a", 0.1451, 0.2948, 0.6786], ["N", "2a", 0.1496, 0.3737, 0.5825], ["N", "2a", 0.401, 0.6911, 0.1945]], "relaxed_in": "r²SCAN+rVV10", "starting_structure": "a measured one from the Crystallography Open Database"}, "values": {"sites": {"C1": {"Vzz_1e21_V_per_m2": 1.21, "asymmetry": 0.43}, "C2": {"Vzz_1e21_V_per_m2": -3.5, "asymmetry": 0.06}, "C3": {"Vzz_1e21_V_per_m2": 0.86, "asymmetry": 0.37}, "C4": {"Vzz_1e21_V_per_m2": 2.84, "asymmetry": 0.22}, "C5": {"Vzz_1e21_V_per_m2": -0.62, "asymmetry": 0.4}, "C6": {"Vzz_1e21_V_per_m2": -3.37, "asymmetry": 0.23}, "C7": {"Vzz_1e21_V_per_m2": 3.23, "asymmetry": 0.46}, "C8": {"Vzz_1e21_V_per_m2": -1.02, "asymmetry": 0.61}, "C9": {"Vzz_1e21_V_per_m2": 4.58, "asymmetry": 0.09}, "C10": {"Vzz_1e21_V_per_m2": 1.06, "asymmetry": 0.93}, "C11": {"Vzz_1e21_V_per_m2": 4.65, "asymmetry": 0.05}, "C12": {"Vzz_1e21_V_per_m2": 3.33, "asymmetry": 0.1}, "C13": {"Vzz_1e21_V_per_m2": 2.77, "asymmetry": 0.23}, "C14": {"Vzz_1e21_V_per_m2": -0.93, "asymmetry": 0.81}, "C15": {"Vzz_1e21_V_per_m2": 3.14, "asymmetry": 0.44}, "H1": {"Vzz_1e21_V_per_m2": 2.96, "asymmetry": 0.12, "isotope": "2H", "quadrupole_coupling_size_MHz": 0.204, "highest_NQR_line_MHz": 0.159}, "H2": {"Vzz_1e21_V_per_m2": 2.78, "asymmetry": 0.02, "isotope": "2H", "quadrupole_coupling_size_MHz": 0.192, "highest_NQR_line_MHz": 0.145}, "H3": {"Vzz_1e21_V_per_m2": 2.89, "asymmetry": 0.09, "isotope": "2H", "quadrupole_coupling_size_MHz": 0.199, "highest_NQR_line_MHz": 0.154}, "H4": {"Vzz_1e21_V_per_m2": 2.62, "asymmetry": 0.05, "isotope": "2H", "quadrupole_coupling_size_MHz": 0.181, "highest_NQR_line_MHz": 0.138}, "H5": {"Vzz_1e21_V_per_m2": 2.77, "asymmetry": 0.02, "isotope": "2H", "quadrupole_coupling_size_MHz": 0.191, "highest_NQR_line_MHz": 0.145}, "H6": {"Vzz_1e21_V_per_m2": 2.7, "asymmetry": 0.06, "isotope": "2H", "quadrupole_coupling_size_MHz": 0.186, "highest_NQR_line_MHz": 0.143}, "H7": {"Vzz_1e21_V_per_m2": 2.66, "asymmetry": 0.09, "isotope": "2H", "quadrupole_coupling_size_MHz": 0.184, "highest_NQR_line_MHz": 0.142}, "H8": {"Vzz_1e21_V_per_m2": 2.76, "asymmetry": 0.03, "isotope": "2H", "quadrupole_coupling_size_MHz": 0.191, "highest_NQR_line_MHz": 0.145}, "H9": {"Vzz_1e21_V_per_m2": 2.74, "asymmetry": 0.04, "isotope": "2H", "quadrupole_coupling_size_MHz": 0.189, "highest_NQR_line_MHz": 0.144}, "H10": {"Vzz_1e21_V_per_m2": 2.7, "asymmetry": 0.01, "isotope": "2H", "quadrupole_coupling_size_MHz": 0.186, "highest_NQR_line_MHz": 0.14}, "H11": {"Vzz_1e21_V_per_m2": 2.71, "asymmetry": 0.07, "isotope": "2H", "quadrupole_coupling_size_MHz": 0.188, "highest_NQR_line_MHz": 0.144}, "H12": {"Vzz_1e21_V_per_m2": 2.65, "asymmetry": 0.09, "isotope": "2H", "quadrupole_coupling_size_MHz": 0.183, "highest_NQR_line_MHz": 0.141}, "H13": {"Vzz_1e21_V_per_m2": 2.55, "asymmetry": 0.06, "isotope": "2H", "quadrupole_coupling_size_MHz": 0.176, "highest_NQR_line_MHz": 0.135}, "H14": {"Vzz_1e21_V_per_m2": 2.79, "asymmetry": 0.08, "isotope": "2H", "quadrupole_coupling_size_MHz": 0.193, "highest_NQR_line_MHz": 0.148}, "H15": {"Vzz_1e21_V_per_m2": 2.77, "asymmetry": 0.09, "isotope": "2H", "quadrupole_coupling_size_MHz": 0.191, "highest_NQR_line_MHz": 0.148}, "H16": {"Vzz_1e21_V_per_m2": 2.78, "asymmetry": 0.02, "isotope": "2H", "quadrupole_coupling_size_MHz": 0.192, "highest_NQR_line_MHz": 0.145}, "H17": {"Vzz_1e21_V_per_m2": 2.65, "asymmetry": 0.04, "isotope": "2H", "quadrupole_coupling_size_MHz": 0.183, "highest_NQR_line_MHz": 0.139}, "H18": {"Vzz_1e21_V_per_m2": 2.8, "asymmetry": 0.03, "isotope": "2H", "quadrupole_coupling_size_MHz": 0.194, "highest_NQR_line_MHz": 0.147}, "O1": {"Vzz_1e21_V_per_m2": 17.4, "asymmetry": 0.71, "isotope": "17O", "quadrupole_coupling_size_MHz": 10.7, "highest_NQR_line_MHz": 2.98}, "O2": {"Vzz_1e21_V_per_m2": 17.5, "asymmetry": 0.67, "isotope": "17O", "quadrupole_coupling_size_MHz": 10.8, "highest_NQR_line_MHz": 3.02}, "O3": {"Vzz_1e21_V_per_m2": -14.3, "asymmetry": 0.29, "isotope": "17O", "quadrupole_coupling_size_MHz": 8.85, "highest_NQR_line_MHz": 2.61}, "N1": {"Vzz_1e21_V_per_m2": 4.57, "asymmetry": 0.58, "Vzz_axis": "at 85° to its shortest bond (to N)", "isotope": "14N", "quadrupole_coupling_size_MHz": 2.26, "highest_NQR_line_MHz": 2.02}, "N2": {"Vzz_1e21_V_per_m2": 9.79, "asymmetry": 0.47, "Vzz_axis": "at 16° to its shortest bond (to N)", "isotope": "14N", "quadrupole_coupling_size_MHz": 4.84, "highest_NQR_line_MHz": 4.2}, "N3": {"Vzz_1e21_V_per_m2": 1.64, "asymmetry": 0.84, "Vzz_axis": "at 62° to its shortest bond (to N)", "isotope": "14N", "quadrupole_coupling_size_MHz": 0.81, "highest_NQR_line_MHz": 0.777}, "N4": {"Vzz_1e21_V_per_m2": -8.61, "asymmetry": 0.1, "Vzz_axis": "at 87° to its shortest bond (to C)", "isotope": "14N", "quadrupole_coupling_size_MHz": 4.25, "highest_NQR_line_MHz": 3.3}}}, "ground_state": {"method": "r²SCAN+rVV10", "program": "dft", "energy_above_hull_meV_per_atom": 256, "magnetic_order": "none"}, "notes_on_the_results": {"notes": ["By Löwdin's projections, N1's p orbital along the axis of Vzz holds 1.05 electrons, and the two across it 1.26 each on average; N2's p orbital along the axis of Vzz holds 1.00 electrons, and the two across it 1.42 each on average; N4's p orbital along the axis of Vzz holds 1.58 electrons, and the two across it 1.18 each on average. These counts move charge from anions to cations, so they compare only between sites with like neighbours, and to about 0.03 electron. In our tests such counts followed large changes of a gradient, but not always those of about 10%.", "Where the asymmetry is near 1, Vzz's sign and axis say little."]}, "run_times": {"this_property": ["r²SCAN+rVV10 single point with electric field gradients (80 atoms, 60 k-points): 39 s on 16 vCPUs (Intel Xeon).", "r²SCAN+rVV10 single point (80 atoms, 60 k-points): 42 s on 16 vCPUs (AMD EPYC).", "Together these used 22 vCPU-minutes."]}}